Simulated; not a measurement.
{"formula": "TlLaSe2", "space_group": "R-3m", "property": "spin–orbit splittings at the band edges", "method": {"name": "r²SCAN with spin–orbit coupling", "program": "dft", "known_error": "In our tests on 11 semiconductors with no atom heavier than tellurium, r²SCAN's split-off energies were typically 5% under the measured ones (in Carrier and Wei, arXiv:cond-mat/0403409), while its gaps are usually too narrow, and its spin splittings have had only one test against measurement (Sakano et al., arXiv:1205.3005)."}, "notes": ["The bands, and so the gap, were made self-consistent with spin–orbit coupling, with no atom moved.", "The crystal has an inversion, which with time reversal keeps every level twofold, so no band's spins are split.", "Coordinates of k are in the reciprocal axes of the conventional cell.", "The remaining notes are on the crystal's structure and ground state.", "The gap in r²SCAN+rVV10 is typically 20 to 30% too narrow, by our tests."], "structure": {"cell": {"a": 4.387, "c": 22.811}, "sites": [["Tl", "3a", 0, 0, 0], ["La", "3b", 0, 0, 0.5], ["Se", "6c", 0, 0, 0.2383]], "relaxed_in": "r²SCAN+rVV10", "starting_structure": "a calculated one, made by putting other elements into a structure from the Materials Project or the Crystallography Open Database and relaxing it with the learned potential PET-OMat"}, "values": {"r²SCAN_gap_without_the_coupling_eV": 1.89, "r²SCAN_gap_with_the_coupling_eV": 1.87, "valence_top_at": "zone-boundary point k = (0, 0, 1.5)", "conduction_bottom_at": "zone-boundary point k = (0, 0.5, 1)", "valence_spin_splitting_meV": 0, "valence_spin_splitting_coefficient_α_eV_Å": 0, "conduction_spin_splitting_meV": 0, "conduction_spin_splitting_coefficient_α_eV_Å": 0}, "ground_state": {"method": "r²SCAN+rVV10", "program": "dft", "energy_above_hull_meV_per_atom": 0, "magnetic_order": "none"}, "notes_on_the_results": {"notes": ["Without the coupling, neither edge is a threefold level that lies clear of the other bands, so no split-off energy is given."]}, "run_times": {"this_property": ["r²SCAN single point, 2 runs (4 atoms): 7 s (338 k-points) and 9 s (81 k-points) on 4 vCPUs (Intel Xeon).", "r²SCAN single point with band energies, 2 runs (4 atoms, 81 k-points): 6 s (bands at 69 k-points) and 7 s (bands at 43 k-points) on 4 vCPUs (Intel Xeon).", "r²SCAN+SOC single point with band energies (4 atoms, 81 k-points, with a search for the band edges over many further k-points): 10 s on 16 vCPUs (Intel Xeon).", "Together these used 4.6 vCPU-minutes."]}}